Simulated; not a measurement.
{"formula": "BaZn3", "space_group": "R-3m", "property": "relaxed structure and formation energy", "method": {"name": "r²SCAN", "program": "dft", "known_error": "On alloys and other crystals with few anions or none in our tests, it missed measured formation enthalpies by 0.05 eV per atom and volumes by 1.5% on average. Its competing phases and elements may have used any of our builds. Put on one zero, their energies agreed within 0.13 meV per atom in nine of ten, but about one magnetic run in fifty ended in another state."}, "notes": ["A learned potential took the relaxation's first steps, and DFT finished it. No distortion of lower symmetry was looked for, except any that an order of spins or orbitals brings, so the crystal may be unstable against one.", "The hull is built from a list of measured and predicted phases of these elements, in the same method. Most of those were relaxed by a learned potential and then loosely by DFT, which in a few left the potential's cell as it was.", "The states at the Fermi level are averaged over about 0.1 eV.", "A label such as Zn1 counts that element's sites, in the structure's order.", "The formation energy is relative to bcc Ba and hcp Zn."], "structure": {"cell": {"a": 4.361, "c": 17.791}, "sites": [["Ba", "3a", 0, 0, 0], ["Zn", "3b", 0, 0, 0.5], ["Zn", "6c", 0, 0, 0.1912]], "relaxed_in": "r²SCAN", "before_relaxation": {"source": "a calculated one from the Alexandria database", "space_group": "R-3m", "cell": {"a": 4.439, "c": 17.738}, "sites": [["Ba", "3a", 0, 0, 0], ["Zn", "3b", 0, 0, 0.5], ["Zn", "6c", 0, 0, 0.1925]]}}, "values": {"formation_energy_eV_per_atom": -0.23, "energy_above_hull_meV_per_atom": 14, "cohesive_energy_eV_per_atom": 1.84, "band_gap_eV": 0.0, "states_at_fermi_level_per_eV_per_atom": 0.56, "unenhanced_sommerfeld_coefficient_mJ_per_K2_per_mol_of_atoms": 1.32, "density_g_per_cm3": 5.67, "volume_Å3_per_atom": 24.42, "magnetic_order": "none", "dimensions_of_bonding": 3, "is_polar": false, "nearest_neighbours_Å": {"Zn–Zn": 2.56, "Ba–Zn": 3.4}, "neighbours": {"Ba": "14 Zn (2 at 3.40, 6 at 3.57 and 6 at 3.89 Å) and 6 Ba at 4.36 Å", "Zn1": "6 Zn at 2.56 Å and 6 Ba at 3.89 Å", "Zn2": "6 Zn (3 at 2.56 and 3 at 2.67 Å) and 4 Ba (1 at 3.40 and 3 at 3.57 Å)"}, "lowest_mixture_of_other_formulas": [{"formula": "BaZn5", "space_group": "Cmcm", "share_of_atoms": 0.643, "formation_energy_eV_per_atom": -0.26, "structure_is_from": "the Materials Project"}, {"formula": "Ba2Zn3", "space_group": "Immm", "share_of_atoms": 0.357, "formation_energy_eV_per_atom": -0.215, "structure_is_from": "Alexandria"}], "energy_above_that_mixture_meV_per_atom": 14}, "notes_on_the_results": {"notes": ["Another structure of this formula, one from OQMD in space group Pmmn, lies 7 meV per atom above the crystal.", "No lower state came from starting with parallel or opposed spins. The first, coarse run had moments, which died in the relaxation."]}, "run_times": {"relaxation_and_ground_state": ["The learned potential PET-MAD, first guess at the structure, which DFT may not use (4 atoms): 11 s on 4 vCPUs (AMD EPYC).", "r²SCAN single point, 9 runs: from 8 s (4 atoms, 320 k-points, spin-polarised, light settings) to 17 s (8 atoms, 169 k-points, spin-polarised, light settings) on 4 vCPUs (Intel Xeon), summing to 1.8 min.", "r²SCAN single point (8 atoms, 196 k-points, spin-polarised, light settings): 12 s on 16 vCPUs (Intel Xeon).", "r²SCAN relaxation, 3 runs (4 atoms): from 6 s to 14 s (both of those: 500 k-points, spin-polarised, 5 steps) on 16 vCPUs (Intel Xeon), summing to 32 s.", "r²SCAN single point with band energies (4 atoms, 500 k-points, bands at 264 k-points): 20 s on 4 vCPUs (Intel Xeon).", "Together these used 21 vCPU-minutes."]}}